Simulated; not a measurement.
{"formula": "TaNbVO6", "space_group": "P-31c", "property": "electric field gradients and quadrupole couplings", "method": {"name": "r²SCAN+U (U = 1 eV on V)", "program": "dft", "known_error": "In our tests on 74 crystals, none a known magnet or with a U, 83 quadrupole couplings lay typically 10% from the measured ones, but small ones can be far off, and in four salts with nearly degenerate d orbitals Fe's Mössbauer splittings were mostly 1.6 to 3 times too large."}, "notes": ["The gradients are for atoms at rest. Vzz is the tensor's principal value of largest size. A coupling is the size of eQVzz/h, for the isotope's tabulated quadrupole moment Q (Stone, IAEA, INDC(NDS)-0833, 2021).", "Spin–orbit coupling is left out, which can move the gradients at and beside Ta. In our tests it moved some heavy elements' by next to nothing, and Bi's in Bi₂Se₃ by over half.", "The gradients are those of the magnetic state, whose order, uneven filling of the orbitals or slight distortion can give a site a gradient or an asymmetry that the structure's symmetry forbids. Where it makes a site's atoms differ, the largest is given. An NQR line leaves out the hyperfine field of that order, which would split it.", "The remaining notes are on the crystal's structure and ground state.", "In our tests on oxides, the gap in r²SCAN with a U missed measured ones by 0.5 eV on average, and was about as often too wide as too narrow.", "r²SCAN+U can choose the wrong magnetic order, or give one to a crystal that really has none."], "values": {"sites": {"Ta": {"Vzz_1e21_V_per_m2": 2.76, "asymmetry": 0.1, "isotope": "181Ta", "quadrupole_coupling_size_MHz": 212, "highest_NQR_line_MHz": 45.3}, "Nb": {"Vzz_1e21_V_per_m2": -1.63, "asymmetry": 0.09, "Vzz_axis": "along c", "isotope": "93Nb", "quadrupole_coupling_size_MHz": 12.6, "highest_NQR_line_MHz": 2.11}, "V": {"Vzz_1e21_V_per_m2": 0.122, "asymmetry": 0.6, "isotope": "51V", "quadrupole_coupling_size_MHz": 0.153, "highest_NQR_line_MHz": 0.032}, "O": {"Vzz_1e21_V_per_m2": -2.98, "asymmetry": 0.71, "isotope": "17O", "quadrupole_coupling_size_MHz": 1.84, "highest_NQR_line_MHz": 0.512}}}, "structure": {"cell": {"a": 5.063, "c": 9.055}, "sites": [["Ta", "2c", "1/3", "2/3", 0.25], ["Nb", "2b", 0, 0, 0], ["V", "2d", "2/3", "1/3", 0.25], ["O", "12i", 0.0162, 0.3318, 0.1265]], "relaxed_in": "r²SCAN+U (U = 1 eV on V)", "starting_structure": "a calculated one from the Alexandria database"}, "ground_state": {"method": "r²SCAN+U", "program": "dft", "energy_above_hull_meV_per_atom": 39, "magnetic_order": "antiferromagnetic"}, "notes_on_the_results": {"notes": ["Among the atoms of Nb, Vzz lies along 2 different directions.", "By Löwdin's projections, Nb's d orbitals hold 2.94 electrons, and dxy + dx²−y² − (dxz + dyz)/2 − dz² is −0.08, with z along the axis of Vzz. These counts move charge from anions to cations, so they compare only between sites with like neighbours, and to about 0.03 electron. A positive imbalance makes Vzz more positive, but uneven p orbitals, which aren't counted, often outweigh it."]}, "run_times": {"this_property": ["r²SCAN+U single point with electric field gradients (36 atoms, 128 k-points, spin-polarised): 48 s on 16 vCPUs (AMD EPYC).", "r²SCAN+U single point (36 atoms, 128 k-points, spin-polarised): 54 s on 16 vCPUs (AMD EPYC).", "Together these used 27 vCPU-minutes."]}}